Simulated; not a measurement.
{"formula": "Y2IrGa2", "space_group": "C2/m", "property": "plasma frequency and Fermi velocity", "method": {"name": "r²SCAN", "program": "The DFT code and BoltzTraP2 26.3.1", "known_error": "In our tests on 28 metals, its plasma frequencies missed the measured ones by 13% in the median and were mostly too high, most of all in the magnets Fe and FeSn, at 1.7 and 2.6 times the measured."}, "notes": ["BoltzTraP2 interpolated the bands from 282 irreducible k-points. The sums over the Fermi surface are at 300 K, without spin–orbit coupling. The plasma frequency is Drude's, unscreened. All electrons are taken to have one mean free path λ, which isn't calculated. Correlations that make electrons heavier are left out."], "values": {"plasma_frequency_eV": 2.71, "rms_fermi_velocity_1e5_m_per_s": 3.48, "resistivity_times_mean_free_path_1e-16_ohm_m2": 24.8, "lowest_plasma_frequency_eV": 1.93, "highest_plasma_frequency_eV": 3.47, "resistivity_times_mean_free_path_along_best_axis_1e-16_ohm_m2": 15.5, "resistivity_times_mean_free_path_along_worst_axis_1e-16_ohm_m2": 44.5}, "structure": {"cell": {"a": 10.854, "b": 4.243, "c": 10.328, "beta": 117.43}, "sites": [["Y", "4i", 0.0048, 0, 0.3293], ["Y", "4i", 0.1871, 0, 0.1192], ["Ir", "4i", 0.2755, 0, 0.647], ["Ga", "4i", 0.3543, 0, 0.445], ["Ga", "4i", 0.4819, 0, 0.1157]], "relaxed_in": "r²SCAN", "starting_structure": "a calculated one from the Alexandria database"}, "ground_state": {"method": "r²SCAN", "program": "dft", "energy_above_hull_meV_per_atom": 12, "magnetic_order": "none"}, "notes_on_the_results": {"notes": ["The plasma frequency is 3.47 eV along b, 2.49 at 13° from the normal to the bc plane and 1.93 at 13° from c, with a root mean square of 2.71. On their own k-mesh, these sums have 0.49 states per eV and atom at the Fermi level.", "The resistivity times λ is 15.5 × 10⁻¹⁶ Ω m² along b, 29.6 at 11° from a and 44.5 at 11° from the normal to the ab plane, with a harmonic mean of 24.8."]}, "run_times": {"this_property": ["r²SCAN single point with band energies, 3 runs (10 atoms, 240 k-points): from 15 s (bands at 128 k-points) to 24 s (bands at 320 k-points) on 16 vCPUs (AMD EPYC), summing to 57 s.", "BoltzTraP2, band interpolation and Boltzmann transport, 2 runs (10 atoms, 7 bands): 3 s (128 irreducible k-points) and 3 s (282 irreducible k-points) on 4 vCPUs (AMD EPYC).", "Together these used 16 vCPU-minutes."]}}